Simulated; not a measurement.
{"formula": "Na2CeS3", "space_group": "C2/m", "property": "lattice thermal conductivity", "of": {"temperature_K": 600}, "method": {"name": "the phonons' Boltzmann equation with three-phonon, four-phonon and isotope scattering, and wave-like tunnelling between branches, on forces from r²SCAN", "program": "The DFT code, phono3py 4.13 and FourPhonon 1.3, with our own scripts for the force constants", "known_error": "In our tests near 300 K, some in PBEsol, crystals that were too anharmonic for this method or had imaginary modes came out at 0.3 to 4 times the measured value."}, "notes": ["The crystal is taken as perfectly ordered, and any mixing of its elements on one kind of site, as in a solid solution, would usually lower the conductivity, and greatly if their masses differ widely.", "An element's sites are numbered in the order in which the structure lists them.", "Wavevectors q are in the reciprocal axes of the conventional cell.", "The remaining notes are on the crystal's structure and ground state.", "r²SCAN leaves the 4f electron of trivalent Ce at the Fermi level, which can make an insulator a metal. A partly filled 4f shell has several states in r²SCAN, and a calculation can end in one that is up to 0.1 eV per atom above the lowest.", "The gap in r²SCAN is typically 20 to 30% too narrow, by our tests."], "caution": "Some of these results are doubtful; see the notes after them.", "structure": {"cell": {"a": 7.043, "b": 12.189, "c": 6.96, "beta": 109.84}, "sites": [["Na", "2a", 0, 0, 0], ["Na", "2d", 0, 0.5, 0.5], ["Na", "4g", 0, 0.3399, 0], ["Ce", "4h", 0, 0.1673, 0.5], ["S", "4i", 0.2239, 0, 0.7322], ["S", "8j", 0.2454, 0.1772, 0.2699]], "relaxed_in": "r²SCAN", "starting_structure": "a calculated one, made by putting other elements into a structure from the Materials Project or the Crystallography Open Database and relaxing it with the learned potential PET-OMat"}, "values": {"conductivity_W_per_m_K": null}, "ground_state": {"method": "r²SCAN", "program": "dft", "energy_above_hull_meV_per_atom": 0, "magnetic_order": "none"}, "notes_on_the_results": {"notes": ["The conductivity isn't settled, since at 600 K the calculated widths of its phonons are on average 9.0% of their frequencies, and we trust this perturbation theory only up to 8%. Without four-phonon scattering, whose calculated rates are unsure once they are so high, the mean width would be 3.7%. The fitted force constants give no imaginary phonon.", "The solution itself came to 0.93 W/(m K), as a mean over directions. That and the figures below may be far off, and count as no values. In our tests, crystals that were too anharmonic mostly came out at 0.4 to 0.9 times their measured conductivities, but CuI at 4 times. The force constants were fitted to the forces in 118 randomly displaced supercells, with Born charges found by perturbation theory with r²SCAN.", "By direction, the solution came to 1.12 W/(m K) along a, 0.96 along b and 0.75 along c, and its principal values are 0.71, 0.96 and 1.12. The lowest lies along the normal to a and b.", "The heat capacity is 1.74 MJ/(m³ K). In displacements as large as classical thermal motion's, the cubic forces are 29% of the harmonic ones. The strongest bonds set that figure, which says little of a loosely held atom. Over all the modes, most of which carry little heat, the phonons' widths are on average 9.0% of their frequencies, and would be 3.7% without four-phonon scattering. Four-phonon collisions make 18% of the scattering of those that carry the heat.", "Half of the heat is carried by phonons below 52 cm⁻¹, and nine tenths below 124, in a spectrum that reaches 314. Half is carried by free paths of over 7.8 nm, in modes that hold 1.2% of the heat capacity. Half is carried by phonons that are faster than 2.3 km/s, and half by those that live longer than 3.1 ps. These medians follow whichever modes still carry the heat, so more scattering can raise them.", "By frequency, in steps of 20 cm⁻¹ from zero, the shares of the heat are 9, 26, 29, 16, 7, 2, 2, 2, 1 and 0%, with 5% above 200. By branch, counted from the lowest at each wavevector, the first 6 carry 27, 23, 30, 6, 1 and 1%, and the other 30 together 11%.", "These are the 8 modes with the largest shares of the heat on this mesh of 810 wavevectors, each with its number of equivalent wavevectors, its frequency, speed and lifetime, and their joint share: branch 3 at q = (1/9, 0, 0), ×2, 26 cm⁻¹, 4.7 km/s, 17 ps, 3.4%; branch 1 at q = (1/9, 0, −1/9), ×2, 16 cm⁻¹, 2.5 km/s, 38 ps, 2.3%; branch 3 at q = (0, 0, 1/9), ×2, 23 cm⁻¹, 4.0 km/s, 14 ps, 2.1%; branch 2 at q = (1/9, 0, −1/9), ×2, 16 cm⁻¹, 2.5 km/s, 33 ps, 1.9%; branch 3 at q = (1/9, 1/5, −1/9), ×4, 38 cm⁻¹, 4.4 km/s, 5.1 ps, 1.6%; branch 3 at q = (0, 1/5, 0), ×2, 27 cm⁻¹, 4.8 km/s, 7.3 ps, 1.6%; branch 2 at q = (0, 1/5, 1/9), ×4, 20 cm⁻¹, 2.5 km/s, 15 ps, 1.6%; branch 1 at q = (1/9, 0, 1/9), ×2, 23 cm⁻¹, 2.6 km/s, 30 ps, 1.4%. The modes nearest Γ also stand for the longer waves that the mesh misses, so their shares, and those of the lowest frequencies, depend on the mesh. The four-phonon rates are sampled at random, so the lifetime and share of a mode that is scattered mostly that way can be far off.", "It would be 23% higher without four-phonon scattering, the same with one isotope of each element, and the same by relaxation times. Tunnelling between modes gives 25% of it, or 0.23 W/(m K), which is left out of the shares of the heat above. Our own correction for the longest sound waves, which phono3py's mesh samples poorly, gives 8% of the conductivity. In grains of 100 nm, whose walls scatter every phonon, it is 0.83 W/(m K), or 89% as much. That includes 0.23 W/(m K) of tunnelling, which was calculated again with the walls' scattering added to the modes' widths. Of the heat in those grains, tunnelling aside, half is carried below 55 cm⁻¹ and nine tenths below 139, and the lowest three branches carry 77%. With tunnelling, the conductivity within such a grain is 0.98 W/(m K) along a, 0.89 along b and 0.67 along c. Tunnelling isn't calculated again for the mean values without four-phonon scattering and with one isotope of each element, but is held at 0.23 W/(m K).", "By the fitted force constants, the lowest optical mode at Γ is 88 cm⁻¹, with 86% of its kinetic energy on Ce; and the lowest mode of the waves that double the cell, at q = (0, 0, 1/2), is 47 cm⁻¹, moving the atoms mostly along b, with 66% of its kinetic energy on Ce and 29% on S (19% on S2). A mode can be low because its atoms are heavy, so these shares needn't show which atom is held most loosely.", "At 600 K its phonons are strongly damped. Heat then also shifts their frequencies, which is left out, and can change the value by a third or more.", "A separate calculation of its harmonic spectrum, by frozen waves, found no imaginary mode at its own wavevectors.", "The remaining notes are on the crystal's structure and ground state.", "Its Ce comes out tetravalent, with no moment, which is doubtful in a compound without N, O, F or Cl: in our tests Ce was trivalent in all 30 such compounds that had a gap and a measured structure, though most of their formulas ask for that. So the real crystal, if it exists, may have moments on Ce, and then a narrower gap or none, whatever the method's usual error."]}, "run_times": {"this_property": ["Drawing of randomly displaced supercells: 1 s on 4 vCPUs (AMD EPYC).", "r²SCAN single point, 104 runs: from 7 s (60 atoms, 4 k-points) to 58 s (60 atoms, 16 k-points) on 16 vCPUs (Intel Xeon), summing to 35 min.", "r²SCAN single point, 18 runs (36 atoms): from 25 s (2×2×2 k-mesh) to 37 s (9 k-points) on 4 vCPUs (Intel Xeon), summing to 9.4 min.", "r²SCAN DFPT permittivity and Born charges with their ground state (12 atoms, 4×4×4 k-mesh, 4×4×4 k-mesh for the field's response in a reduced basis, 6×6×6 k-mesh for the sum of the electric susceptibility): 3.5 min on 16 vCPUs (Intel Xeon).", "phono3py and FourPhonon, phonon Boltzmann transport with three-phonon scattering and randomly sampled four-phonon processes, after a fit of force constants to given forces (12 atoms, 810 three-phonon q-points): 6.2 min on 16 vCPUs (AMD EPYC).", "Together these used 12 vCPU-hours."]}}